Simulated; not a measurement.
{"material": "amorphous La₀.₆Si₀.₄O₁.₇ on GaN", "family": "amorphous insulators on GaN and silicon carbide", "design": {"channel": "GaN", "host": "La", "guest": "Si", "share": 0.4, "nitrogen": 0}, "what": "one periodic stack of amorphous La₀.₆Si₀.₄O₁.₇ and GaN(0001), with two interfaces", "formula": "Ga120La24H18N120O77Si16", "method": "Quenched from the melt with the learned potential PET-MAD, and partly relaxed in r²SCAN with the channel's inner planes held. The barriers use this stack's line-up, HSE06 edges for the channel, and dielectric-dependent PBE0 edges for the vibrating glass. The channel is two mirrored halves, whose backs are capped with hydrogen and face each other across a gap.", "check_against_measurements": {"summary": "Barriers for holes were compared with 18 photoemission values from three groups, mostly of simple oxides on GaN. A change of insulator within one group's values was 0.63 eV off, against 1.03 eV for predicting no change, but among the metal oxides alone it was hardly better than predicting no change. Barriers for electrons failed the same check (1.6 eV off, no better than no change), and oxynitrides, the interface's own dipole and the other properties are unchecked.", "properties": {"barrier for holes": {"bar": "missed, with an error in a change of 0.63 eV, where 0.5 was allowed and predicting no change gives 1.03", "least_change_taken_as_resolved": "0.65 eV"}}, "failed": {"barrier for electrons": "an error in a change of 1.63 eV, against a bar of 0.50 and 1.60 for predicting no change"}}, "known_limit": "Against 12 measured cases on GaN and SiC, ten of this method's conduction edges were within about 0.8 eV, as often high as low. MgO's was about 3 eV too low, and that of an oxide of Al and Ti 1.5 eV too high. So a change in the barrier for electrons between insulators was no better than predicting none.", "caveats": ["By our own rule, a cell is partly crystallised if its cations' strongest Bragg peak is over half a perfect crystal's. Glassy ones have 0.15 to 0.4 of it, and some lie between.", "The hybrid's gaps of these glasses can miss those of real films by about 2 eV either way. Silica's is 9.9 eV against a measured 8.9 (Afanas'ev and Stesmans, 2000), and MgO's barriers on GaN are 2.3 eV for holes and 0.1 for electrons, against a measured 1.2 and 2.8 (Supardan and colleagues, 2019)."], "against_photoemission": "This very pair wasn't compared. In the check's La₂O₃ on GaN, the barrier for holes is 0.97 eV below one group's measured value. This design may miss by another amount.", "quench_ps": 13.8, "partly_crystallised": false, "strongest_bragg_peak_of_the_cations": 0.255, "barriers_ev": {"electrons": 2.843, "holes": 0.514}, "r2scan_gap_at_one_k_point_ev": 2.132, "largest_force_left_ev_angstrom": 0.131, "structure_from_learned_potential": {"lattice_angstrom": [[9.567, 5.524, 0.0], [-9.567, 5.524, 0.0], [0.0, 0.0, 47.727]], "sites_fractional": [["Ga", 0.0026, 0.505, 0.589], ["Ga", 0.1697, 0.8355, 0.5862], ["Ga", 0.9963, 0.018, 0.5854], ["Ga", 0.1733, 0.3399, 0.5903], ["Ga", 0.3367, 0.6666, 0.5846], ["Ga", 0.3368, 0.1626, 0.5869], ["Ga", 0.5049, 0.4969, 0.5915], ["Ga", 0.665, 0.8266, 0.5878], ["Ga", 0.5026, 0.9978, 0.5875], ["Ga", 0.6867, 0.3294, 0.5904], ["Ga", 0.8344, 0.6694, 0.5867], ["Ga", 0.8406, 0.1546, 0.5868], ["N", 0.1668, 0.6681, 0.5739], ["N", 0.3356, 0.9977, 0.5732], ["N", 0.173, 0.1738, 0.5751], ["N", 0.3393, 0.499, 0.5749], ["N", 0.5027, 0.8335, 0.5738], ["N", 0.5109, 0.3301, 0.5776], ["N", 0.6641, 0.6599, 0.5743], ["N", 0.8246, 0.9878, 0.5707], ["N", 0.6737, 0.1606, 0.5751], ["N", 0.8391, 0.5038, 0.5745], ["N", 0.0054, 0.8455, 0.5762], ["N", 0.0033, 0.3366, 0.5764], ["Ga", 0.166, 0.6663, 0.5329], ["Ga", 0.3339, 0.9997, 0.5327], ["Ga", 0.168, 0.1684, 0.5334], ["Ga", 0.3347, 0.4989, 0.5338], ["Ga", 0.5015, 0.8343, 0.5331], ["Ga", 0.5029, 0.3343, 0.5349], ["Ga", 0.6654, 0.6655, 0.5337], ["Ga", 0.8315, 0.9983, 0.5313], ["Ga", 0.6675, 0.1661, 0.5338], ["Ga", 0.8338, 0.4999, 0.5336], ["Ga", 0.0004, 0.8349, 0.5336], ["Ga", 0.0009, 0.3343, 0.5341], ["N", 0.0, 0.5, 0.5201], ["N", 0.1667, 0.8333, 0.5201], ["N", 0.0, 0.0, 0.5201], ["N", 0.1667, 0.3333, 0.5201], ["N", 0.3333, 0.6667, 0.5201], ["N", 0.3333, 0.1667, 0.5201], ["N", 0.5, 0.5, 0.5201], ["N", 0.6667, 0.8333, 0.5201], ["N", 0.5, 0.0, 0.5201], ["N", 0.6667, 0.3333, 0.5201], ["N", 0.8333, 0.6667, 0.5201], ["N", 0.8333, 0.1667, 0.5201], ["Ga", 0.0, 0.5, 0.479], ["Ga", 0.1667, 0.8333, 0.479], ["Ga", 0.0, 0.0, 0.479], ["Ga", 0.1667, 0.3333, 0.479], ["Ga", 0.3333, 0.6667, 0.479], ["Ga", 0.3333, 0.1667, 0.479], ["Ga", 0.5, 0.5, 0.479], ["Ga", 0.6667, 0.8333, 0.479], ["Ga", 0.5, 0.0, 0.479], ["Ga", 0.6667, 0.3333, 0.479], ["Ga", 0.8333, 0.6667, 0.479], ["Ga", 0.8333, 0.1667, 0.479], ["N", 0.1667, 0.6667, 0.4656], ["N", 0.3333, 1.0, 0.4656], ["N", 0.1667, 0.1667, 0.4656], ["N", 0.3333, 0.5, 0.4656], ["N", 0.5, 0.8333, 0.4656], ["N", 0.5, 0.3333, 0.4656], ["N", 0.6667, 0.6667, 0.4656], ["N", 0.8333, 1.0, 0.4656], ["N", 0.6667, 0.1667, 0.4656], ["N", 0.8333, 0.5, 0.4656], ["N", 0.0, 0.8333, 0.4656], ["N", 1.0, 0.3333, 0.4656], ["Ga", 0.1667, 0.6667, 0.4246], ["Ga", 0.3333, 1.0, 0.4246], ["Ga", 0.1667, 0.1667, 0.4246], ["Ga", 0.3333, 0.5, 0.4246], ["Ga", 0.5, 0.8333, 0.4246], ["Ga", 0.5, 0.3333, 0.4246], ["Ga", 0.6667, 0.6667, 0.4246], ["Ga", 0.8333, 1.0, 0.4246], ["Ga", 0.6667, 0.1667, 0.4246], ["Ga", 0.8333, 0.5, 0.4246], ["Ga", 0.0, 0.8333, 0.4246], ["Ga", 1.0, 0.3333, 0.4246], ["N", 0.0, 0.5, 0.4112], ["N", 0.1667, 0.8333, 0.4112], ["N", 0.0, 0.0, 0.4112], ["N", 0.1667, 0.3333, 0.4112], ["N", 0.3333, 0.6667, 0.4112], ["N", 0.3333, 0.1667, 0.4112], ["N", 0.5, 0.5, 0.4112], ["N", 0.6667, 0.8333, 0.4112], ["N", 0.5, 0.0, 0.4112], ["N", 0.6667, 0.3333, 0.4112], ["N", 0.8333, 0.6667, 0.4112], ["N", 0.8333, 0.1667, 0.4112], ["Ga", 0.0, 0.5, 0.3702], ["Ga", 0.1667, 0.8333, 0.3702], ["Ga", 0.0, 0.0, 0.3702], ["Ga", 0.1667, 0.3333, 0.3702], ["Ga", 0.3333, 0.6667, 0.3702], ["Ga", 0.3333, 0.1667, 0.3702], ["Ga", 0.5, 0.5, 0.3702], ["Ga", 0.6667, 0.8333, 0.3702], ["Ga", 0.5, 0.0, 0.3702], ["Ga", 0.6667, 0.3333, 0.3702], ["Ga", 0.8333, 0.6667, 0.3702], ["Ga", 0.8333, 0.1667, 0.3702], ["N", 0.1667, 0.6667, 0.3568], ["N", 0.3333, 1.0, 0.3568], ["N", 0.1667, 0.1667, 0.3568], ["N", 0.3333, 0.5, 0.3568], ["N", 0.5, 0.8333, 0.3568], ["N", 0.5, 0.3333, 0.3568], ["N", 0.6667, 0.6667, 0.3568], ["N", 0.8333, 1.0, 0.3568], ["N", 0.6667, 0.1667, 0.3568], ["N", 0.8333, 0.5, 0.3568], ["N", 0.0, 0.8333, 0.3568], ["N", 1.0, 0.3333, 0.3568], ["H", 0.3333, 1.0, 0.3354], ["H", 0.1667, 0.1667, 0.3354], ["H", 0.3333, 0.5, 0.3354], ["H", 0.5, 0.8333, 0.3354], ["H", 0.6667, 0.6667, 0.3354], ["H", 0.6667, 0.1667, 0.3354], ["H", 0.8333, 0.5, 0.3354], ["H", 0.0, 0.8333, 0.3354], ["H", 1.0, 0.3333, 0.3354], ["Ga", 0.9909, 0.4928, 0.9972], ["Ga", 0.1612, 0.8277, 0.0071], ["Ga", 0.004, 0.9959, 0.997], ["Ga", 0.1634, 0.328, 0.9972], ["Ga", 0.3292, 0.6611, 0.9982], ["Ga", 0.3325, 0.1642, 0.0005], ["Ga", 0.4954, 0.4963, 0.9988], ["Ga", 0.6709, 0.8316, 0.0002], ["Ga", 0.4969, 0.9932, 0.0035], ["Ga", 0.6628, 0.3287, 0.0026], ["Ga", 0.8247, 0.6546, 0.9977], ["Ga", 0.834, 0.1629, 0.0075], ["N", 0.1611, 0.6594, 0.0126], ["N", 0.3292, 0.9958, 0.0147], ["N", 0.166, 0.1637, 0.0124], ["N", 0.3273, 0.4951, 0.0124], ["N", 0.4984, 0.8264, 0.0131], ["N", 0.4964, 0.3306, 0.014], ["N", 0.6631, 0.6614, 0.013], ["N", 0.8397, 0.9983, 0.0137], ["N", 0.6653, 0.161, 0.0151], ["N", 0.8301, 0.4942, 0.0136], ["N", 0.9921, 0.8251, 0.013], ["N", 0.0, 0.3324, 0.0131], ["Ga", 0.1663, 0.6638, 0.0546], ["Ga", 0.3334, 0.001, 0.0558], ["Ga", 0.1662, 0.1667, 0.0536], ["Ga", 0.3328, 0.4991, 0.0535], ["Ga", 0.4997, 0.831, 0.0544], ["Ga", 0.4992, 0.3339, 0.0547], ["Ga", 0.666, 0.665, 0.0539], ["Ga", 0.8344, 0.9981, 0.0551], ["Ga", 0.6661, 0.1667, 0.0561], ["Ga", 0.8339, 0.5004, 0.0542], ["Ga", 0.9967, 0.8323, 0.0546], ["Ga", 0.0026, 0.3356, 0.0546], ["N", 0.0, 0.5, 0.0678], ["N", 0.1667, 0.8333, 0.0678], ["N", 0.0, 0.0, 0.0678], ["N", 0.1667, 0.3333, 0.0678], ["N", 0.3333, 0.6667, 0.0678], ["N", 0.3333, 0.1667, 0.0678], ["N", 0.5, 0.5, 0.0678], ["N", 0.6667, 0.8333, 0.0678], ["N", 0.5, 0.0, 0.0678], ["N", 0.6667, 0.3333, 0.0678], ["N", 0.8333, 0.6667, 0.0678], ["N", 0.8333, 0.1667, 0.0678], ["Ga", 0.0, 0.5, 0.1088], ["Ga", 0.1667, 0.8333, 0.1088], ["Ga", 0.0, 0.0, 0.1088], ["Ga", 0.1667, 0.3333, 0.1088], ["Ga", 0.3333, 0.6667, 0.1088], ["Ga", 0.3333, 0.1667, 0.1088], ["Ga", 0.5, 0.5, 0.1088], ["Ga", 0.6667, 0.8333, 0.1088], ["Ga", 0.5, 0.0, 0.1088], ["Ga", 0.6667, 0.3333, 0.1088], ["Ga", 0.8333, 0.6667, 0.1088], ["Ga", 0.8333, 0.1667, 0.1088], ["N", 0.1667, 0.6667, 0.1222], ["N", 0.3333, 1.0, 0.1222], ["N", 0.1667, 0.1667, 0.1222], ["N", 0.3333, 0.5, 0.1222], ["N", 0.5, 0.8333, 0.1222], ["N", 0.5, 0.3333, 0.1222], ["N", 0.6667, 0.6667, 0.1222], ["N", 0.8333, 1.0, 0.1222], ["N", 0.6667, 0.1667, 0.1222], ["N", 0.8333, 0.5, 0.1222], ["N", 0.0, 0.8333, 0.1222], ["N", 1.0, 0.3333, 0.1222], ["Ga", 0.1667, 0.6667, 0.1633], ["Ga", 0.3333, 1.0, 0.1633], ["Ga", 0.1667, 0.1667, 0.1633], ["Ga", 0.3333, 0.5, 0.1633], ["Ga", 0.5, 0.8333, 0.1633], ["Ga", 0.5, 0.3333, 0.1633], ["Ga", 0.6667, 0.6667, 0.1633], ["Ga", 0.8333, 1.0, 0.1633], ["Ga", 0.6667, 0.1667, 0.1633], ["Ga", 0.8333, 0.5, 0.1633], ["Ga", 0.0, 0.8333, 0.1633], ["Ga", 1.0, 0.3333, 0.1633], ["N", 0.0, 0.5, 0.1767], ["N", 0.1667, 0.8333, 0.1767], ["N", 0.0, 0.0, 0.1767], ["N", 0.1667, 0.3333, 0.1767], ["N", 0.3333, 0.6667, 0.1767], ["N", 0.3333, 0.1667, 0.1767], ["N", 0.5, 0.5, 0.1767], ["N", 0.6667, 0.8333, 0.1767], ["N", 0.5, 0.0, 0.1767], ["N", 0.6667, 0.3333, 0.1767], ["N", 0.8333, 0.6667, 0.1767], ["N", 0.8333, 0.1667, 0.1767], ["Ga", 0.0, 0.5, 0.2177], ["Ga", 0.1667, 0.8333, 0.2177], ["Ga", 0.0, 0.0, 0.2177], ["Ga", 0.1667, 0.3333, 0.2177], ["Ga", 0.3333, 0.6667, 0.2177], ["Ga", 0.3333, 0.1667, 0.2177], ["Ga", 0.5, 0.5, 0.2177], ["Ga", 0.6667, 0.8333, 0.2177], ["Ga", 0.5, 0.0, 0.2177], ["Ga", 0.6667, 0.3333, 0.2177], ["Ga", 0.8333, 0.6667, 0.2177], ["Ga", 0.8333, 0.1667, 0.2177], ["N", 0.1667, 0.6667, 0.2311], ["N", 0.3333, 1.0, 0.2311], ["N", 0.1667, 0.1667, 0.2311], ["N", 0.3333, 0.5, 0.2311], ["N", 0.5, 0.8333, 0.2311], ["N", 0.5, 0.3333, 0.2311], ["N", 0.6667, 0.6667, 0.2311], ["N", 0.8333, 1.0, 0.2311], ["N", 0.6667, 0.1667, 0.2311], ["N", 0.8333, 0.5, 0.2311], ["N", 0.0, 0.8333, 0.2311], ["N", 1.0, 0.3333, 0.2311], ["H", 0.3333, 1.0, 0.2525], ["H", 0.1667, 0.1667, 0.2525], ["H", 0.3333, 0.5, 0.2525], ["H", 0.5, 0.8333, 0.2525], ["H", 0.6667, 0.6667, 0.2525], ["H", 0.6667, 0.1667, 0.2525], ["H", 0.8333, 0.5, 0.2525], ["H", 0.0, 0.8333, 0.2525], ["H", 1.0, 0.3333, 0.2525], ["O", 0.3412, 0.0156, 0.6724], ["Si", 0.2668, 0.4267, 0.7823], ["O", 0.9306, 0.1071, 0.6173], ["O", 0.0909, 0.0799, 0.6698], ["O", 0.3802, 0.5922, 0.7857], ["O", 0.9088, 0.1754, 0.8682], ["O", 0.5871, 0.9715, 0.6855], ["La", 0.5248, 0.8458, 0.9354], ["O", 0.7226, 0.949, 0.7302], ["La", 0.8919, 0.8795, 0.6489], ["O", 0.1188, 0.302, 0.6925], ["O", 0.0341, 0.9829, 0.9599], ["La", 0.8357, 0.8073, 0.9309], ["O", 0.717, 0.3443, 0.818], ["O", 0.5273, 0.1529, 0.9193], ["O", 0.4524, 0.1857, 0.8386], ["O", 0.1411, 0.4028, 0.7602], ["La", 0.7491, 0.4253, 0.9247], ["O", 0.3916, 0.1518, 0.7319], ["Si", 0.294, 0.1197, 0.8544], ["Si", 0.3435, 0.9988, 0.6395], ["O", 0.8349, 0.8805, 0.8253], ["O", 0.0619, 0.1, 0.7834], ["La", 0.9269, 0.1654, 0.7604], ["O", 0.9531, 0.4656, 0.8964], ["La", 0.4077, 0.9623, 0.7139], ["Si", 0.9895, 0.6224, 0.8854], ["O", 0.1797, 0.3552, 0.6292], ["Si", 0.4961, 0.1467, 0.9517], ["O", 0.8059, 0.6283, 0.9601], ["O", 0.9341, 0.4261, 0.687], ["La", 0.9013, 0.3608, 0.8472], ["O", 0.8696, 0.0952, 0.6854], ["O", 0.9065, 0.7282, 0.6819], ["O", 0.3498, 0.3587, 0.7656], ["O", 0.5717, 0.4589, 0.8382], ["O", 0.6291, 0.4208, 0.7687], ["O", 0.0176, 0.0561, 0.7246], ["O", 0.4681, 0.4711, 0.9612], ["O", 0.7648, 0.8928, 0.8761], ["Si", 0.2052, 0.6815, 0.6402], ["Si", 0.1905, 0.7892, 0.7631], ["La", 0.2316, 0.5428, 0.7163], ["O", 0.9734, 0.472, 0.9595], ["O", 0.2073, 0.8323, 0.6294], ["O", 0.6772, 0.3132, 0.8696], ["Si", 0.606, 0.3349, 0.8412], ["O", 0.8227, 0.2935, 0.7369], ["La", 0.4297, 0.8049, 0.8058], ["O", 0.5722, 0.67, 0.9205], ["O", 0.4156, 0.8084, 0.8921], ["O", 0.681, 0.368, 0.6981], ["O", 0.6722, 0.8194, 0.6259], ["O", 0.5535, 0.4301, 0.9111], ["La", 0.2757, 0.1163, 0.774], ["La", 0.6237, 0.6061, 0.7942], ["O", 0.6347, 0.9636, 0.8379], ["O", 0.3314, 0.6796, 0.6231], ["Si", 0.4833, 0.5053, 0.9281], ["La", 0.3111, 0.3003, 0.6581], ["O", 0.8792, 0.5479, 0.7306], ["La", 0.5212, 0.3989, 0.7285], ["O", 0.4881, 0.0068, 0.9652], ["O", 0.1246, 0.6778, 0.7887], ["O", 0.1539, 0.7219, 0.8934], ["O", 0.3543, 0.1487, 0.9615], ["O", 0.1028, 0.8733, 0.7621], ["O", 0.5646, 0.7054, 0.8379], ["La", 0.1865, 0.1698, 0.929], ["O", 0.7794, 0.3365, 0.6244], ["Si", 0.8361, 0.0501, 0.8911], ["O", 0.0518, 0.554, 0.6295], ["Si", 0.8283, 0.4014, 0.7132], ["O", 0.351, 0.9139, 0.7711], ["O", 0.4794, 0.0065, 0.6255], ["O", 0.2479, 0.6748, 0.6721], ["Si", 0.7007, 0.8616, 0.8436], ["O", 0.1979, 0.7356, 0.7319], ["O", 0.3065, 0.1128, 0.6251], ["La", 0.8483, 0.4527, 0.7772], ["O", 0.8501, 0.6821, 0.6245], ["O", 0.3069, 0.8234, 0.845], ["O", 0.2329, 0.3667, 0.8143], ["O", 0.7177, 0.8235, 0.6839], ["O", 0.7038, 0.8638, 0.9631], ["Si", 0.6037, 0.7925, 0.7442], ["O", 0.6603, 0.6808, 0.7414], ["La", 0.3933, 0.4836, 0.8624], ["Si", 0.7176, 0.9611, 0.6957], ["O", 0.3244, 0.4375, 0.9138], ["O", 0.632, 0.2843, 0.9652], ["O", 0.8888, 0.6622, 0.9019], ["O", 0.6182, 0.8338, 0.7769], ["O", 0.188, 0.0326, 0.8285], ["La", 0.1474, 0.4978, 0.9307], ["O", 0.9589, 0.0542, 0.9103], ["O", 0.7071, 0.0491, 0.9071], ["O", 0.3014, 0.0385, 0.8812], ["O", 0.8509, 0.6621, 0.7886], ["O", 0.2348, 0.5669, 0.8663], ["La", 0.9625, 0.2971, 0.6487], ["O", 0.9694, 0.6119, 0.8515], ["O", 0.3193, 0.6682, 0.9599], ["O", 0.4595, 0.7449, 0.7275], ["O", 0.4076, 0.4906, 0.6902], ["O", 0.9221, 0.2579, 0.805], ["La", 0.523, 0.0494, 0.8753], ["Si", 0.2772, 0.7281, 0.8725], ["La", 0.0393, 0.1472, 0.8287], ["O", 0.14, 0.3089, 0.959], ["La", 0.0181, 0.791, 0.8183], ["O", 0.4939, 0.4891, 0.6304], ["Si", 0.0343, 0.1328, 0.6954], ["La", 0.9088, 0.7766, 0.7279], ["O", 0.2514, 0.2353, 0.864], ["La", 0.8073, 0.5167, 0.6569], ["La", 0.4993, 0.6878, 0.6582]]}, "structure_after_r2scan": {"lattice_angstrom": [[9.567, 5.524, 0.0], [-9.567, 5.524, 0.0], [0.0, 0.0, 47.727]], "sites_fractional": [["Ga", 0.0015, 0.5076, 0.5889], ["Ga", 0.1698, 0.8376, 0.5862], ["Ga", 0.9968, 0.018, 0.5852], ["Ga", 0.1717, 0.3424, 0.5908], ["Ga", 0.3364, 0.6691, 0.5844], ["Ga", 0.3358, 0.165, 0.5866], ["Ga", 0.5058, 0.4985, 0.5918], ["Ga", 0.6633, 0.8276, 0.5871], ["Ga", 0.5022, 0.0009, 0.588], ["Ga", 0.6853, 0.3329, 0.5909], ["Ga", 0.836, 0.675, 0.5876], ["Ga", 0.8396, 0.157, 0.5877], ["N", 0.1666, 0.6702, 0.5735], ["N", 0.3355, 0.9999, 0.5731], ["N", 0.1715, 0.1762, 0.5751], ["N", 0.3396, 0.5013, 0.5751], ["N", 0.5018, 0.8367, 0.5735], ["N", 0.5097, 0.3316, 0.5771], ["N", 0.6648, 0.6616, 0.5741], ["N", 0.8258, 0.9908, 0.571], ["N", 0.6736, 0.1637, 0.5754], ["N", 0.8386, 0.5081, 0.5747], ["N", 0.0065, 0.8476, 0.5755], ["N", 0.0024, 0.3388, 0.5762], ["Ga", 0.1659, 0.6666, 0.5329], ["Ga", 0.334, 0.9999, 0.5329], ["Ga", 0.1678, 0.1689, 0.5336], ["Ga", 0.3347, 0.499, 0.5342], ["Ga", 0.5012, 0.8348, 0.5331], ["Ga", 0.503, 0.3347, 0.535], ["Ga", 0.6656, 0.6653, 0.5338], ["Ga", 0.8315, 0.9985, 0.5317], ["Ga", 0.6676, 0.1665, 0.5342], ["Ga", 0.8338, 0.5008, 0.534], ["Ga", 0.0005, 0.835, 0.5337], ["Ga", 0.0008, 0.3347, 0.5345], ["N", 0.0, 0.5, 0.5201], ["N", 0.1667, 0.8333, 0.5201], ["N", 0.0, 0.0, 0.5201], ["N", 0.1667, 0.3333, 0.5201], ["N", 0.3333, 0.6667, 0.5201], ["N", 0.3333, 0.1667, 0.5201], ["N", 0.5, 0.5, 0.5201], ["N", 0.6667, 0.8333, 0.5201], ["N", 0.5, 0.0, 0.5201], ["N", 0.6667, 0.3333, 0.5201], ["N", 0.8333, 0.6667, 0.5201], ["N", 0.8333, 0.1667, 0.5201], ["Ga", 0.0, 0.5, 0.479], ["Ga", 0.1667, 0.8333, 0.479], ["Ga", 0.0, 0.0, 0.479], ["Ga", 0.1667, 0.3333, 0.479], ["Ga", 0.3333, 0.6667, 0.479], ["Ga", 0.3333, 0.1667, 0.479], ["Ga", 0.5, 0.5, 0.479], ["Ga", 0.6667, 0.8333, 0.479], ["Ga", 0.5, 0.0, 0.479], ["Ga", 0.6667, 0.3333, 0.479], ["Ga", 0.8333, 0.6667, 0.479], ["Ga", 0.8333, 0.1667, 0.479], ["N", 0.1667, 0.6667, 0.4656], ["N", 0.3333, 1.0, 0.4656], ["N", 0.1667, 0.1667, 0.4656], ["N", 0.3333, 0.5, 0.4656], ["N", 0.5, 0.8333, 0.4656], ["N", 0.5, 0.3333, 0.4656], ["N", 0.6667, 0.6667, 0.4656], ["N", 0.8333, 1.0, 0.4656], ["N", 0.6667, 0.1667, 0.4656], ["N", 0.8333, 0.5, 0.4656], ["N", 0.0, 0.8333, 0.4656], ["N", 1.0, 0.3333, 0.4656], ["Ga", 0.1667, 0.6667, 0.4246], ["Ga", 0.3333, 1.0, 0.4246], ["Ga", 0.1667, 0.1667, 0.4246], ["Ga", 0.3333, 0.5, 0.4246], ["Ga", 0.5, 0.8333, 0.4246], ["Ga", 0.5, 0.3333, 0.4246], ["Ga", 0.6667, 0.6667, 0.4246], ["Ga", 0.8333, 1.0, 0.4246], ["Ga", 0.6667, 0.1667, 0.4246], ["Ga", 0.8333, 0.5, 0.4246], ["Ga", 0.0, 0.8333, 0.4246], ["Ga", 1.0, 0.3333, 0.4246], ["N", 0.0, 0.5, 0.4112], ["N", 0.1667, 0.8333, 0.4112], ["N", 0.0, 0.0, 0.4112], ["N", 0.1667, 0.3333, 0.4112], ["N", 0.3333, 0.6667, 0.4112], ["N", 0.3333, 0.1667, 0.4112], ["N", 0.5, 0.5, 0.4112], ["N", 0.6667, 0.8333, 0.4112], ["N", 0.5, 0.0, 0.4112], ["N", 0.6667, 0.3333, 0.4112], ["N", 0.8333, 0.6667, 0.4112], ["N", 0.8333, 0.1667, 0.4112], ["Ga", 0.0, 0.5, 0.3702], ["Ga", 0.1667, 0.8333, 0.3702], ["Ga", 0.0, 0.0, 0.3702], ["Ga", 0.1667, 0.3333, 0.3702], ["Ga", 0.3333, 0.6667, 0.3702], ["Ga", 0.3333, 0.1667, 0.3702], ["Ga", 0.5, 0.5, 0.3702], ["Ga", 0.6667, 0.8333, 0.3702], ["Ga", 0.5, 0.0, 0.3702], ["Ga", 0.6667, 0.3333, 0.3702], ["Ga", 0.8333, 0.6667, 0.3702], ["Ga", 0.8333, 0.1667, 0.3702], ["N", 0.1667, 0.6667, 0.3568], ["N", 0.3333, 1.0, 0.3568], ["N", 0.1667, 0.1667, 0.3568], ["N", 0.3333, 0.5, 0.3568], ["N", 0.5, 0.8333, 0.3568], ["N", 0.5, 0.3333, 0.3568], ["N", 0.6667, 0.6667, 0.3568], ["N", 0.8333, 1.0, 0.3568], ["N", 0.6667, 0.1667, 0.3568], ["N", 0.8333, 0.5, 0.3568], ["N", 0.0, 0.8333, 0.3568], ["N", 1.0, 0.3333, 0.3568], ["H", 0.3333, 1.0, 0.3354], ["H", 0.1667, 0.1667, 0.3354], ["H", 0.3333, 0.5, 0.3354], ["H", 0.5, 0.8333, 0.3354], ["H", 0.6667, 0.6667, 0.3354], ["H", 0.6667, 0.1667, 0.3354], ["H", 0.8333, 0.5, 0.3354], ["H", 0.0, 0.8333, 0.3354], ["H", 1.0, 0.3333, 0.3354], ["Ga", 0.9906, 0.4953, 0.9973], ["Ga", 0.1614, 0.8303, 0.0062], ["Ga", 0.0044, 0.9991, 0.9963], ["Ga", 0.1627, 0.3309, 0.9965], ["Ga", 0.3287, 0.6637, 0.9977], ["Ga", 0.3313, 0.1674, 0.0005], ["Ga", 0.4952, 0.499, 0.9987], ["Ga", 0.6706, 0.8344, 0.0001], ["Ga", 0.4965, 0.9969, 0.0031], ["Ga", 0.6632, 0.3323, 0.0024], ["Ga", 0.8246, 0.6581, 0.997], ["Ga", 0.834, 0.1648, 0.0065], ["N", 0.1611, 0.6622, 0.0128], ["N", 0.3288, 0.9985, 0.0147], ["N", 0.1653, 0.1665, 0.0124], ["N", 0.3272, 0.4979, 0.0124], ["N", 0.498, 0.83, 0.013], ["N", 0.4963, 0.3333, 0.0141], ["N", 0.6629, 0.6641, 0.013], ["N", 0.8401, 0.0009, 0.0138], ["N", 0.6659, 0.1639, 0.0149], ["N", 0.8298, 0.4977, 0.0136], ["N", 0.9927, 0.828, 0.0127], ["N", 0.9994, 0.3343, 0.0131], ["Ga", 0.1663, 0.6644, 0.0542], ["Ga", 0.3331, 0.0011, 0.0555], ["Ga", 0.1659, 0.1671, 0.0533], ["Ga", 0.3325, 0.4993, 0.0532], ["Ga", 0.4995, 0.8313, 0.054], ["Ga", 0.4991, 0.3343, 0.0545], ["Ga", 0.6659, 0.6653, 0.0536], ["Ga", 0.8347, 0.9987, 0.0547], ["Ga", 0.6664, 0.167, 0.0557], ["Ga", 0.8339, 0.501, 0.054], ["Ga", 0.9966, 0.8325, 0.0541], ["Ga", 0.0024, 0.3355, 0.0543], ["N", 0.0, 0.5, 0.0678], ["N", 0.1667, 0.8333, 0.0678], ["N", 0.0, 0.0, 0.0678], ["N", 0.1667, 0.3333, 0.0678], ["N", 0.3333, 0.6667, 0.0678], ["N", 0.3333, 0.1667, 0.0678], ["N", 0.5, 0.5, 0.0678], ["N", 0.6667, 0.8333, 0.0678], ["N", 0.5, 0.0, 0.0678], ["N", 0.6667, 0.3333, 0.0678], ["N", 0.8333, 0.6667, 0.0678], ["N", 0.8333, 0.1667, 0.0678], ["Ga", 0.0, 0.5, 0.1088], ["Ga", 0.1667, 0.8333, 0.1088], ["Ga", 0.0, 0.0, 0.1088], ["Ga", 0.1667, 0.3333, 0.1088], ["Ga", 0.3333, 0.6667, 0.1088], ["Ga", 0.3333, 0.1667, 0.1088], ["Ga", 0.5, 0.5, 0.1088], ["Ga", 0.6667, 0.8333, 0.1088], ["Ga", 0.5, 0.0, 0.1088], ["Ga", 0.6667, 0.3333, 0.1088], ["Ga", 0.8333, 0.6667, 0.1088], ["Ga", 0.8333, 0.1667, 0.1088], ["N", 0.1667, 0.6667, 0.1222], ["N", 0.3333, 1.0, 0.1222], ["N", 0.1667, 0.1667, 0.1222], ["N", 0.3333, 0.5, 0.1222], ["N", 0.5, 0.8333, 0.1222], ["N", 0.5, 0.3333, 0.1222], ["N", 0.6667, 0.6667, 0.1222], ["N", 0.8333, 1.0, 0.1222], ["N", 0.6667, 0.1667, 0.1222], ["N", 0.8333, 0.5, 0.1222], ["N", 0.0, 0.8333, 0.1222], ["N", 1.0, 0.3333, 0.1222], ["Ga", 0.1667, 0.6667, 0.1633], ["Ga", 0.3333, 1.0, 0.1633], ["Ga", 0.1667, 0.1667, 0.1633], ["Ga", 0.3333, 0.5, 0.1633], ["Ga", 0.5, 0.8333, 0.1633], ["Ga", 0.5, 0.3333, 0.1633], ["Ga", 0.6667, 0.6667, 0.1633], ["Ga", 0.8333, 1.0, 0.1633], ["Ga", 0.6667, 0.1667, 0.1633], ["Ga", 0.8333, 0.5, 0.1633], ["Ga", 0.0, 0.8333, 0.1633], ["Ga", 1.0, 0.3333, 0.1633], ["N", 0.0, 0.5, 0.1767], ["N", 0.1667, 0.8333, 0.1767], ["N", 0.0, 0.0, 0.1767], ["N", 0.1667, 0.3333, 0.1767], ["N", 0.3333, 0.6667, 0.1767], ["N", 0.3333, 0.1667, 0.1767], ["N", 0.5, 0.5, 0.1767], ["N", 0.6667, 0.8333, 0.1767], ["N", 0.5, 0.0, 0.1767], ["N", 0.6667, 0.3333, 0.1767], ["N", 0.8333, 0.6667, 0.1767], ["N", 0.8333, 0.1667, 0.1767], ["Ga", 0.0, 0.5, 0.2177], ["Ga", 0.1667, 0.8333, 0.2177], ["Ga", 0.0, 0.0, 0.2177], ["Ga", 0.1667, 0.3333, 0.2177], ["Ga", 0.3333, 0.6667, 0.2177], ["Ga", 0.3333, 0.1667, 0.2177], ["Ga", 0.5, 0.5, 0.2177], ["Ga", 0.6667, 0.8333, 0.2177], ["Ga", 0.5, 0.0, 0.2177], ["Ga", 0.6667, 0.3333, 0.2177], ["Ga", 0.8333, 0.6667, 0.2177], ["Ga", 0.8333, 0.1667, 0.2177], ["N", 0.1667, 0.6667, 0.2311], ["N", 0.3333, 1.0, 0.2311], ["N", 0.1667, 0.1667, 0.2311], ["N", 0.3333, 0.5, 0.2311], ["N", 0.5, 0.8333, 0.2311], ["N", 0.5, 0.3333, 0.2311], ["N", 0.6667, 0.6667, 0.2311], ["N", 0.8333, 1.0, 0.2311], ["N", 0.6667, 0.1667, 0.2311], ["N", 0.8333, 0.5, 0.2311], ["N", 0.0, 0.8333, 0.2311], ["N", 1.0, 0.3333, 0.2311], ["H", 0.3333, 1.0, 0.2525], ["H", 0.1667, 0.1667, 0.2525], ["H", 0.3333, 0.5, 0.2525], ["H", 0.5, 0.8333, 0.2525], ["H", 0.6667, 0.6667, 0.2525], ["H", 0.6667, 0.1667, 0.2525], ["H", 0.8333, 0.5, 0.2525], ["H", 0.0, 0.8333, 0.2525], ["H", 1.0, 0.3333, 0.2525], ["O", 0.3294, 0.0202, 0.6717], ["Si", 0.2593, 0.4526, 0.783], ["O", 0.9214, 0.1131, 0.6186], ["O", 0.0819, 0.0895, 0.6717], ["O", 0.3667, 0.6204, 0.784], ["O", 0.8986, 0.1915, 0.8689], ["O", 0.6049, 0.0558, 0.6945], ["La", 0.5254, 0.8591, 0.9355], ["O", 0.726, 0.9598, 0.7302], ["La", 0.8687, 0.8952, 0.6509], ["O", 0.1156, 0.3195, 0.6927], ["O", 0.034, 0.9876, 0.9593], ["La", 0.834, 0.8199, 0.9305], ["O", 0.7076, 0.3615, 0.8183], ["O", 0.5208, 0.1679, 0.9195], ["O", 0.4443, 0.2011, 0.84], ["O", 0.1335, 0.4192, 0.7602], ["La", 0.739, 0.4334, 0.9231], ["O", 0.3747, 0.1736, 0.7316], ["Si", 0.2859, 0.1384, 0.8555], ["Si", 0.3389, 0.0033, 0.6392], ["O", 0.8361, 0.9119, 0.8279], ["O", 0.0562, 0.1218, 0.785], ["La", 0.9151, 0.1812, 0.7618], ["O", 0.9483, 0.4848, 0.8959], ["La", 0.3943, 0.9849, 0.7157], ["Si", 0.9803, 0.6396, 0.8844], ["O", 0.1784, 0.3589, 0.6294], ["Si", 0.4936, 0.1571, 0.9518], ["O", 0.8047, 0.6382, 0.9595], ["O", 0.9286, 0.4484, 0.6868], ["La", 0.8933, 0.3787, 0.8468], ["O", 0.8675, 0.1139, 0.6863], ["O", 0.8506, 0.7327, 0.6838], ["O", 0.353, 0.3899, 0.7685], ["O", 0.5619, 0.4741, 0.8386], ["O", 0.6238, 0.4366, 0.7685], ["O", 0.0159, 0.0803, 0.7266], ["O", 0.4699, 0.4792, 0.9612], ["O", 0.7477, 0.9077, 0.8779], ["Si", 0.2022, 0.6858, 0.6396], ["Si", 0.177, 0.8069, 0.7643], ["La", 0.2237, 0.5638, 0.7184], ["O", 0.9727, 0.4785, 0.9598], ["O", 0.2064, 0.8367, 0.6286], ["O", 0.6714, 0.3309, 0.8701], ["Si", 0.598, 0.3512, 0.8418], ["O", 0.8255, 0.3191, 0.7375], ["La", 0.4273, 0.8315, 0.8066], ["O", 0.5641, 0.6792, 0.9204], ["O", 0.4052, 0.8314, 0.8947], ["O", 0.6759, 0.3866, 0.6987], ["O", 0.6583, 0.8144, 0.6247], ["O", 0.5447, 0.4406, 0.9098], ["La", 0.2652, 0.1378, 0.7743], ["La", 0.5974, 0.6089, 0.7935], ["O", 0.628, 0.9844, 0.8386], ["O", 0.3283, 0.6835, 0.6225], ["Si", 0.4775, 0.5144, 0.9282], ["La", 0.3027, 0.2959, 0.6595], ["O", 0.8738, 0.5699, 0.7307], ["La", 0.5163, 0.4182, 0.7281], ["O", 0.4861, 0.0167, 0.9652], ["O", 0.1022, 0.694, 0.7892], ["O", 0.1424, 0.745, 0.8932], ["O", 0.3512, 0.1573, 0.9618], ["O", 0.0926, 0.8942, 0.7619], ["O", 0.5612, 0.7264, 0.8377], ["La", 0.1868, 0.1765, 0.9269], ["O", 0.7736, 0.3465, 0.625], ["Si", 0.8293, 0.0676, 0.8922], ["O", 0.0501, 0.5594, 0.6284], ["Si", 0.8245, 0.4228, 0.7135], ["O", 0.3367, 0.9329, 0.7725], ["O", 0.4773, 0.0132, 0.6258], ["O", 0.2418, 0.6783, 0.6715], ["Si", 0.6945, 0.883, 0.8446], ["O", 0.1874, 0.7491, 0.7336], ["O", 0.3015, 0.1159, 0.6244], ["La", 0.8431, 0.477, 0.7775], ["O", 0.8576, 0.7053, 0.625], ["O", 0.3079, 0.846, 0.8466], ["O", 0.2275, 0.3998, 0.8156], ["O", 0.6758, 0.8583, 0.6802], ["O", 0.7045, 0.8745, 0.9634], ["Si", 0.5931, 0.8117, 0.7441], ["O", 0.6353, 0.6891, 0.7414], ["La", 0.3925, 0.5068, 0.8638], ["Si", 0.7075, 0.9965, 0.6973], ["O", 0.3172, 0.4455, 0.9148], ["O", 0.6315, 0.2937, 0.9651], ["O", 0.8734, 0.6728, 0.9005], ["O", 0.6108, 0.8575, 0.7766], ["O", 0.1797, 0.0503, 0.8297], ["La", 0.1423, 0.5068, 0.9301], ["O", 0.9553, 0.0682, 0.91], ["O", 0.7055, 0.0711, 0.9094], ["O", 0.2887, 0.0616, 0.8835], ["O", 0.8334, 0.6912, 0.7859], ["O", 0.2327, 0.589, 0.8698], ["La", 0.961, 0.3128, 0.6503], ["O", 0.9614, 0.6315, 0.8505], ["O", 0.3174, 0.6761, 0.9598], ["O", 0.4536, 0.7744, 0.7263], ["O", 0.4068, 0.4912, 0.6897], ["O", 0.9159, 0.278, 0.8054], ["La", 0.5156, 0.0662, 0.8759], ["Si", 0.2703, 0.7496, 0.8742], ["La", 0.0389, 0.1738, 0.8301], ["O", 0.1374, 0.3136, 0.9588], ["La", 0.9963, 0.8142, 0.8178], ["O", 0.4995, 0.4849, 0.6305], ["Si", 0.0299, 0.1508, 0.697], ["La", 0.8877, 0.791, 0.7315], ["O", 0.2466, 0.2579, 0.8641], ["La", 0.7917, 0.5304, 0.6571], ["La", 0.4855, 0.6763, 0.6576]]}, "definitions": "The barrier for holes is the channel's valence edge less the insulator's, and that for electrons is the insulator's conduction edge less the channel's. By our own rule, the glass's valence edge passes over one filled level for every 20 anions, which in oxides usually puts it 0.2 to 0.7 eV under the highest, and with nitrogen can put it further. Its conduction edge passes over up to as many empty levels that are spread over fewer than ten atoms.", "run_times": ["r²SCAN and HSE06 on the channel's crystal (4 atoms): 11 s on 16 vCPUs (Intel Xeon).", "melt, quench and vibrations of the glass with PET-MAD, 6 runs (100 atoms): 1,531 to 2,599 s each on 4 vCPUs (AMD EPYC).", "r²SCAN relaxation of the glass in the DFT code, 6 runs (100 atoms): 172 to 604 s each on 16 vCPUs (AMD EPYC, Intel Xeon).", "levels of the glass in the DFT code, once with HSE06 and twice with dielectric-dependent PBE0, 6 runs (100 atoms): 292 to 605 s each on 16 vCPUs (AMD EPYC, Intel Xeon).", "melt and quench of the insulator on the channel with PET-MAD, 10 runs (285 atoms): 724 to 1,860 s each on 16 vCPUs (AMD EPYC, Intel Xeon).", "r²SCAN relaxation of the stack in the DFT code, 10 runs (375 atoms): 488 to 1,026 s each on 16 vCPUs (AMD EPYC, Intel Xeon)."]}